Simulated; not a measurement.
{"formula": "Lu2Os2Si2C", "space_group": "C2/m", "property": "electric field gradients and quadrupole couplings", "method": {"name": "r²SCAN", "program": "dft", "known_error": "These runs use's own PAW data, which differ from the ground state's."}, "notes": ["The gradients are for atoms at rest. Vzz is the tensor's principal value of largest size. A coupling is the size of eQVzz/h, for the isotope's tabulated quadrupole moment Q (Stone, IAEA, INDC(NDS)-0833, 2021).", "Spin–orbit coupling is left out, which can move the gradients at and beside Lu and Os. In our tests it moved some heavy elements' by next to nothing, and Bi's in Bi₂Se₃ by over half.", "We haven't compared a gradient at Os with measurement, so the known error doesn't cover it."], "caution": "Some of these results are doubtful; see the notes after them.", "values": {"sites": {"Lu": {"Vzz_1e21_V_per_m2": -5.89, "asymmetry": 0.08, "isotope": "175Lu", "quadrupole_coupling_size_MHz": 497, "highest_NQR_line_MHz": 106}, "Os": {"Vzz_1e21_V_per_m2": -16.4, "asymmetry": 0.53, "Vzz_axis": "towards a neighbouring C", "isotope": "189Os", "quadrupole_coupling_size_MHz": 341, "highest_NQR_line_MHz": 178}, "Si": {"Vzz_1e21_V_per_m2": 3.36, "asymmetry": 0.89}, "C": {"Vzz_1e21_V_per_m2": -3.84, "asymmetry": 0.3}}}, "structure": {"cell": {"a": 10.657, "b": 4.024, "c": 6.676, "beta": 127.97}, "sites": [["Lu", "4i", 0.4365, 0, 0.17], ["Os", "4i", 0.2087, 0, 0.3078], ["Si", "4i", 0.1485, 0, 0.6045], ["C", "2a", 0, 0, 0]], "relaxed_in": "r²SCAN", "starting_structure": "a calculated one, made by putting other elements into a structure from the Materials Project or the Crystallography Open Database and relaxing it with the learned potential PET-OMat"}, "ground_state": {"method": "r²SCAN", "program": "dft", "energy_above_hull_meV_per_atom": 0, "magnetic_order": "none"}, "notes_on_the_results": {"notes": ["By Löwdin's projections in the DFT code, Os's d orbitals hold 7.03 electrons, and dxy + dx²−y² − (dxz + dyz)/2 − dz² is +0.25, with z along the axis of Vzz. These counts move charge from anions to cations, so they compare only between sites with like neighbours, and to about 0.03 electron. A positive imbalance makes Vzz more positive, but uneven p orbitals, which aren't counted, often outweigh it.", "At Lu, Si and C, a coarser mesh of k-points may change the gradient by up to a quarter, or by 0.04 × 10²¹ V/m² where it is small.", "Where the asymmetry is near 1, Vzz's sign and axis say little."]}, "run_times": {"this_property": ["r²SCAN single point with electric field gradients (7 atoms, 3,600 k-points): 56 s on 16 vCPUs (Intel Xeon).", "r²SCAN single point with electric field gradients on a coarser k-mesh as a check (7 atoms, 1,792 k-points): 2.3 min on 4 vCPUs (Intel Xeon).", "r²SCAN single point (7 atoms, 768 k-points): 67 s on 4 vCPUs (Intel Xeon).", "Together these used 29 vCPU-minutes."]}}